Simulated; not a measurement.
{"formula": "LiCuPaS3", "space_group": "P2_1/m", "property": "Bader charges", "method": {"name": "r²SCAN, with Bader's analysis of the density", "program": "our DFT code", "known_error": "In our tests on over 100 crystals, our DFT code's and VASP's mean charges of an element differed by 0.01 e in the median, and by about 0.3 e at most, in perchlorates, where our DFT code's match a calculation with all the electrons."}, "notes": ["Sites are numbered by element in the order of the structure's list, and are given only where an element's atoms differ by 0.05 e or more.", "A Bader charge is not an oxidation state: in a salt it's usually smaller, and in an alloy it also counts how the atoms share the space.", "Our own script averages the atoms' charges, and gives any maximum of the density on a bond between two like atoms of a non-metal or metalloid to those atoms.", "The values leave out spin–orbit coupling.", "The remaining notes are on the crystal's structure and ground state.", "Few compounds of Pa have been made, so a missing competing phase is likelier than usual.", "A partly filled 5f shell has several states in r²SCAN, and a calculation can end in one that is up to 0.1 eV per atom above the lowest, with another gap and another ranking of the magnetic orders.", "r²SCAN puts the filled 5f levels of protactinium too high and the empty ones too low, so the real gap may be much wider than r²SCAN's.", "The ground state's two gaps alone don't show whether spin–orbit coupling has inverted the bands.", "r²SCAN can choose the wrong magnetic order, or give one to a crystal that really has none."], "caution": "The crystal's structure or ground state is in some doubt; see the notes after the results.", "structure": {"cell": {"a": 7.742, "b": 3.675, "c": 8.226, "beta": 103.5}, "sites": [["Li", "2e", 0.1443, 0.25, 0.1504], ["Cu", "2e", 0.5911, 0.25, 0.5902], ["Pa", "2e", 0.6874, 0.25, 0.2289], ["S", "2e", 0.0816, 0.25, 0.8369], ["S", "2e", 0.2685, 0.25, 0.4956], ["S", "2e", 0.5916, 0.25, 0.867]], "relaxed_in": "r²SCAN", "starting_structure": "a calculated one from the Alexandria database"}, "values": {"mean_charges_e": {"Li": 0.9, "Cu": 0.43, "Pa": 2.15, "S": -1.16}, "charges_of_unlike_sites_e": {"S1": -1.27, "S2": -1.04, "S3": -1.18}, "mean_basin_volumes_Å3": {"Li": 3.7, "Cu": 12.0, "Pa": 19.6, "S": 26.2}}, "ground_state": {"method": "r²SCAN", "program": "our DFT code", "energy_above_hull_meV_per_atom": 46, "magnetic_order": "antiferromagnetic"}, "notes_on_the_results": {"notes": ["The remaining notes are on the crystal's structure and ground state.", "The ground state's moments on protactinium are the spins alone, without the orbital moments that spin–orbit coupling brings. The real moments on protactinium, and their order, may be quite different, or they may vanish."]}, "run_times": {"this_property": ["Our DFT code, r²SCAN single point with Bader charges (24 atoms, 80 k-points, spin-polarised): 49 s on 16 vCPUs (AMD EPYC)."]}}